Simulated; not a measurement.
{"formula": "Cs2MnCl4", "space_group": "P2_1/m", "property": "magnetic ordering temperature, exchange couplings and magnons", "method": {"name": "r²SCAN+U+rVV10 (U = 1.7 eV on Mn) fit to collinear orders' energies, with a classical Monte Carlo", "program": "The DFT code and UppASD 6.0.2", "known_error": "On oxides and fluorides with a U it was mostly too low, and came within a quarter of the measured ordering temperature for 7 of 9 in our first test but only 1 of 11 in a second, where it gave 0.1 to 2 times the measured one, and it was far too high for a ferromagnetic iodide."}, "notes": ["These values belong to the calculated collinear order, which may well not be the real one, and another order would have others.", "The couplings are from the energies of collinear orders, with the relaxed crystal held. 15 runs were made, in cells of up to 28 atoms. The k-meshes have 12 to 24 points.", "The model leaves out anisotropy, which can hold a collinear order against a small gain.", "The Curie–Weiss temperature is much rougher than an ordering temperature, and can have the wrong sign where couplings compete.", "A coupling's neighbours are the number of such pairs that an atom of its first site has, on average.", "With the same couplings, quantum spins S would have mean-field and Curie–Weiss temperatures (S + 1)/S times as large as these classical ones.", "With a U the couplings and magnons may still be too strong. Classical spins order too low, which can hide that in the temperature.", "The remaining notes are on the crystal's structure and ground state.", "In our tests on five chlorides and bromides, the gap in r²SCAN with a U was up to 1.5 eV too narrow.", "r²SCAN+U+rVV10 can choose the wrong magnetic order, or give one to a crystal that really has none."], "caution": "Some of these results are doubtful; see the notes after them.", "structure": {"cell": {"a": 6.923, "b": 7.254, "c": 9.939, "beta": 111.24}, "sites": [["Cs", "2e", 0.1453, 0.25, 0.3963], ["Cs", "2e", 0.3098, 0.25, 0.9753], ["Mn", "2e", 0.6737, 0.25, 0.7654], ["Cl", "2e", 0.84, 0.25, 0.0237], ["Cl", "2e", 0.9163, 0.25, 0.6517], ["Cl", "4f", 0.5457, 0.4924, 0.2941]], "relaxed_in": "r²SCAN+U+rVV10 (U = 1.7 eV on Mn)", "starting_structure": "a calculated one from the Alexandria database"}, "values": {"neel_temperature_K": null, "mean_field_temperature_K": null, "curie_weiss_temperature_K": -1.6, "model_keeps_the_order": false, "magnon_bandwidth_meV": null, "mean_spins_with_what_they_induce_μB": {"Mn": 5.0}, "chief_couplings": [{"pair": "Mn–Mn", "distance_Å": 6.13, "neighbours": 2, "spins": "opposed", "J_meV": 0.02}, {"pair": "Mn–Mn", "distance_Å": 6.33, "neighbours": 2, "spins": "opposed", "J_meV": -0.02}, {"pair": "Mn–Mn", "distance_Å": 6.92, "neighbours": 2, "spins": "parallel", "J_meV": 0.01}, {"pair": "Mn–Mn", "distance_Å": 6.99, "neighbours": 2, "spins": "opposed", "J_meV": -0.09}, {"pair": "Mn–Mn", "distance_Å": 7.25, "neighbours": 2, "spins": "parallel", "J_meV": -0.13}]}, "measured": ["Measured on Cs2MnCl4 (β (high-temperature, Cs2CoCl4 type), Pnma): Curie-Weiss temperature -25 K (uncertainty 30 K, from high-temperature susceptibility)."], "ground_state": {"method": "r²SCAN+U+rVV10", "program": "dft", "energy_above_hull_meV_per_atom": 39, "magnetic_order": "antiferromagnetic", "kind_of_order_is_decided_in_this_method": false}, "notes_on_the_results": {"notes": ["They are fitted to E = −Σ J e·e over pairs of unit vectors, so a positive J favours parallel spins. There are 6 couplings, out to 8.9 Å, which take in those of longer bonds. Of the couplings, 1 is too small to tell from none, and taken as none. The fit misses the energies by 0.00 meV per spin, where those energies span 0.38 meV per spin. One of the orders lies 0.15 meV per spin below the calculated order.", "All of one atom's couplings add up to: Mn −0.04 meV. In such a sum each counts as positive where it favours this order. In the model, parallel spins lie 0.19 meV per spin above this order, with the structure held.", "Cooled in UppASD, the model ends in a spiral or canted state, 0.17 meV per spin below this order. In that state the Mn–Mn pairs at 6.99 Å that are opposed in this order have a mean cosine of −0.26, and the Mn–Mn pairs at 7.25 Å that are parallel in this order have a mean cosine of −0.87.", "In a classical Monte Carlo (UppASD) the cooled state orders at 0.46 K, against 1.2 K in mean field. Since that state isn't the collinear order that was calculated, neither of its temperatures is given as a value.", "The remaining notes are on the crystal's structure and ground state.", "The crystal lies 39 meV per atom above another structure of this formula, one from the Materials Project in space group I4/mmm.", "The magnetic order is undecided, since the lowest states are too close to rank with confidence.", "The gap depends on the order: in r²SCAN+U+rVV10 and on the same k-points, another state, with a net moment of 5.0 μB per formula unit, has a gap that is 0.16 eV narrower."]}, "run_times": {"this_property": ["r²SCAN+U+rVV10 single point, 2 runs (14 atoms, 24 k-points, spin-polarised): 28 to 29 s each on 4 vCPUs (Intel Xeon).", "r²SCAN+U+rVV10 single point, 13 runs (28 atoms, 12 k-points, spin-polarised): 8 to 25 s each on 16 vCPUs, summing to 3.5 min.", "UppASD, classical Heisenberg Monte Carlo temperature scan with the model's ground state (2 spins and 10 couplings per cell, supercells of some thousands of spins): 51 s on 16 vCPUs (AMD EPYC).", "Together these used 73 vCPU-minutes."]}}